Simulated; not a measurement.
{"formula": "C2H5CuO4P", "space_group": "P2_1/c", "property": "magnetic ordering temperature, exchange couplings and magnons", "method": {"name": "r²SCAN+rVV10 fit to collinear orders' energies, with a classical Monte Carlo", "program": "The DFT code and UppASD 6.0.2", "known_error": "Our tests had too few crystals with such spins to give its error."}, "notes": ["These values belong to the calculated collinear order, which may well not be the real one, and another order would have others.", "The couplings are from the energies of collinear orders, with the relaxed crystal held. 17 runs were made, in cells of up to 104 atoms. The k-meshes have 12 to 24 points.", "This fit gave KCuF₃ five times its measured temperature, so with spins on Cu its temperatures may be far too high.", "The model leaves out anisotropy, which can hold a collinear order against a small gain.", "The Curie–Weiss temperature is much rougher than an ordering temperature, and can have the wrong sign where couplings compete.", "A coupling's neighbours are the number of such pairs that an atom of its first site has, on average.", "With the same couplings, quantum spins S would have mean-field and Curie–Weiss temperatures (S + 1)/S times as large as these classical ones.", "The remaining notes are on the crystal's structure and ground state.", "r²SCAN binds monovalent Cu in oxides too weakly against divalent Cu and the metal, by about 0.1 eV for each Cu atom in our test against measurement. So it makes Cu₂O unstable against CuO and Cu, though the real one is stable.", "Without a U, the gap in r²SCAN+rVV10 of a compound with moments on an open d shell can be several times too narrow.", "r²SCAN+rVV10 can choose the wrong magnetic order, or give one to a crystal that really has none."], "caution": "Some of these results are doubtful; see the notes after them.", "structure": {"cell": {"a": 9.681, "b": 7.545, "c": 7.178, "beta": 95.34}, "sites": [["Cu", "4e", 0.0453, 0.1882, 0.0658], ["H", "4e", 0.1902, 0.562, 0.6501], ["H", "4e", 0.2015, 0.072, 0.3183], ["H", "4e", 0.3537, 0.677, 0.3721], ["H", "4e", 0.4155, 0.1453, 0.6305], ["H", "4e", 0.4588, 0.521, 0.7066], ["C", "4e", 0.3343, 0.5703, 0.271], ["C", "4e", 0.4359, 0.0376, 0.7296], ["P", "4e", 0.1603, 0.5491, 0.1686], ["O", "4e", 0.0651, 0.5064, 0.3223], ["O", "4e", 0.1252, 0.7268, 0.0713], ["O", "4e", 0.1551, 0.1043, 0.5272], ["O", "4e", 0.2118, 0.0626, 0.1819]], "relaxed_in": "r²SCAN+rVV10", "starting_structure": "a measured one from the Crystallography Open Database"}, "values": {"neel_temperature_K": null, "mean_field_temperature_K": null, "curie_weiss_temperature_K": -0.48, "model_keeps_the_order": false, "magnon_bandwidth_meV": null, "mean_spins_with_what_they_induce_μB": {"Cu": 1.0}, "chief_couplings": [{"pair": "Cu–Cu", "distance_Å": 3.09, "neighbours": 1, "spins": "parallel", "J_meV": -0.38}, {"pair": "Cu–Cu", "distance_Å": 3.71, "neighbours": 2, "spins": "opposed", "J_meV": 0.02}, {"pair": "Cu–Cu", "distance_Å": 4.74, "neighbours": 2, "spins": "opposed", "J_meV": -0.22}, {"pair": "Cu–Cu", "distance_Å": 4.86, "neighbours": 1, "spins": "parallel", "J_meV": 0.68}, {"pair": "Cu–Cu", "distance_Å": 6.98, "neighbours": 1, "spins": "parallel", "J_meV": -0.04}]}, "ground_state": {"method": "r²SCAN+rVV10", "program": "dft", "energy_above_hull_meV_per_atom": 179, "magnetic_order": "antiferromagnetic", "kind_of_order_is_decided_in_this_method": false}, "notes_on_the_results": {"notes": ["They are fitted to E = −Σ J e·e over pairs of unit vectors, so a positive J favours parallel spins. There are 8 couplings, out to 9.4 Å, which take in those of longer bonds. Of the couplings, 3 are too small to tell from none, and taken as none. The fit misses the energies by 0.02 meV per spin, where those energies span 1.1 meV per spin. So large a misfit could hide weak couplings that matter, so the results are rough. One of the orders lies 0.17 meV per spin below the calculated order.", "All of one atom's couplings add up to: Cu +0.64 meV. In such a sum each counts as positive where it favours this order. In the model, parallel spins lie 0.38 meV per spin above this order, with the structure held.", "Cooled in UppASD, the model ends in a spiral or canted state, 0.27 meV per spin below this order. That gain is 45.5% of the cooled state's energy. In that state the Cu–Cu pairs at 3.09 Å that are parallel in this order have a mean cosine of −0.90, and the Cu–Cu pairs at 4.74 Å that are opposed in this order have a mean cosine of −0.38.", "In a classical Monte Carlo (UppASD) the cooled state orders at 1.1 K, against 4.5 K in mean field. Since that state isn't the collinear order that was calculated, neither of its temperatures is given as a value. In one direction its order has next to no stiffness, since its layers or chains are hardly coupled or since couplings cancel, and a lone layer or chain of such spins never quite orders. So the Monte Carlo's figure is only an estimate: the temperature at which the order spreads across the finite sample that was simulated, or across one of its layers. Whether and where the real crystal orders would depend on its anisotropy and on quantum fluctuations, which are left out.", "The remaining notes are on the crystal's structure and ground state.", "The magnetic order is undecided, since the lowest states are too close to rank with confidence.", "The gap depends on the order: in r²SCAN+rVV10 and on the same k-points, another state, with a net moment of 0.5 μB per formula unit, has a gap that is 0.05 eV narrower."]}, "run_times": {"this_property": ["r²SCAN+rVV10 single point, 17 runs (spin-polarised): from 18 s (52 atoms, 24 k-points) to 38 s (104 atoms, 12 k-points) on 16 vCPUs (AMD EPYC), summing to 8.0 min.", "UppASD, classical Heisenberg Monte Carlo temperature scan with the model's ground state (4 spins and 14 couplings per cell, supercells of some thousands of spins): 41 s on 16 vCPUs (AMD EPYC).", "Together these used 2.3 vCPU-hours."]}}